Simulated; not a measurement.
{"formula": "Ti3PdC", "space_group": "C2/m", "property": "relaxed structure and formation energy", "method": {"name": "r²SCAN", "program": "dft", "known_error": "On alloys and other crystals with few anions or none in our tests, it missed measured formation enthalpies by 0.05 eV per atom and volumes by 1.5% on average. Its competing phases and elements may have used any of our builds. Put on one zero, their energies agreed within 0.13 meV per atom in nine of ten, but about one magnetic run in fifty ended in another state."}, "notes": ["A learned potential took the relaxation's first steps, and DFT finished it. No distortion of lower symmetry was looked for, except any that an order of spins or orbitals brings, so the crystal may be unstable against one.", "The hull is built from a list of measured and predicted phases of these elements, in the same method. Most of those were relaxed by a learned potential and then loosely by DFT, which in a few left the potential's cell as it was.", "In our tests the cohesive energies of 22 transition metals missed by 0.4 eV per atom on average, and a compound carries its elements' errors in proportion.", "The states at the Fermi level are averaged over about 0.1 eV.", "A label such as Ti1 counts that element's sites, in the structure's order.", "Our list of phases has no other structure of this formula, so none was compared."], "caution": "Some of these results are doubtful; see the notes after them.", "values": {"formation_energy_eV_per_atom": -0.641, "energy_above_hull_meV_per_atom": 58, "cohesive_energy_eV_per_atom": 5.79, "band_gap_eV": 0.0, "states_at_fermi_level_per_eV_per_atom": 0.75, "unenhanced_sommerfeld_coefficient_mJ_per_K2_per_mol_of_atoms": 1.78, "density_g_per_cm3": 6.18, "volume_Å3_per_atom": 14.09, "magnetic_order": "ferromagnetic", "kind_of_order_is_decided_in_this_method": false, "net_moment_μB_per_formula_unit": 0.12, "dimensions_of_bonding": 3, "is_polar": false, "nearest_neighbours_Å": {"Ti–C": 2.06, "Ti–Pd": 2.62}, "neighbours": {"Ti1": "2 C at 2.06 and 2.08 Å (94° apart), 3 Pd (2 at 2.78 and 1 at 2.84 Å) and 10 Ti at 2.83 to 3.33 Å", "Ti2": "1 C at 2.06 Å, 5 Pd (2 at 2.62, 1 at 2.68 and 2 at 3.21 Å) and 8 Ti at 2.79 to 3.33 Å", "Ti3": "3 C (2 at 2.13 and 1 at 2.14 Å), 11 Ti at 2.91 to 3.29 Å and 1 Pd at 2.93 Å", "Pd": "9 Ti at 2.62 to 3.21 Å and 3 Pd (1 at 2.92 and 2 at 3.05 Å)", "C": "6 Ti at 2.06 to 2.14 Å [CTi₆ octahedron, angles 86 to 95°]"}, "lowest_mixture_of_other_formulas": [{"formula": "Ti3C2", "space_group": "Fddd", "share_of_atoms": 0.5, "formation_energy_eV_per_atom": -0.903, "structure_is_from": "Alexandria"}, {"formula": "Ti2Pd", "space_group": "I4/mmm", "share_of_atoms": 0.375, "formation_energy_eV_per_atom": -0.453, "structure_is_from": "the Materials Project"}, {"formula": "Ti2Pd3", "space_group": "Cmcm", "share_of_atoms": 0.125, "formation_energy_eV_per_atom": -0.616, "structure_is_from": "the Materials Project"}], "energy_above_that_mixture_meV_per_atom": 58}, "structure": {"cell": {"a": 9.767, "b": 4.248, "c": 7.451, "beta": 114.28}, "sites": [["Ti", "4i", 0.1096, 0, 0.1967], ["Ti", "4i", 0.1402, 0, 0.6585], ["Ti", "4i", 0.3615, 0, 0.0716], ["Pd", "4i", 0.3724, 0, 0.5544], ["C", "4i", 0.1216, 0, 0.9245]], "relaxed_in": "r²SCAN", "before_relaxation": {"source": "a calculated one from the Alexandria database", "space_group": "C2/m", "cell": {"a": 9.811, "b": 4.272, "c": 7.483, "beta": 114.41}, "sites": [["Ti", "4i", 0.1095, 0, 0.1967], ["Ti", "4i", 0.1398, 0, 0.6588], ["Ti", "4i", 0.3616, 0, 0.0713], ["Pd", "4i", 0.3733, 0, 0.5556], ["C", "4i", 0.122, 0, 0.9253]]}}, "notes_on_the_results": {"notes": ["Through its 2 C, Ti1 shares an edge with 1 Ti, and corners with 8 Ti (Ti–C–Ti 89 to 178°). Through its 1 C, Ti2 shares corners with 5 Ti (Ti–C–Ti 89 to 178°). Through its 3 C, Ti3 shares edges with 2 Ti, and corners with 11 Ti (Ti–C–Ti 89 to 176°). That count leaves out Pd.", "The formation energy is relative to ω-Ti (lower in r²SCAN than its usual form), fcc Pd (ferromagnetic in r²SCAN, unlike the real metal; the moments lower that metal by about 10 meV per Pd atom) and graphite.", "The magnetic order is undecided, since the lowest states are too close to rank with confidence. DFT often gives a metal weak moments that the real one lacks, so this one's may not be real."]}, "run_times": {"relaxation_and_ground_state": ["The learned potential PET-MAD, first guess at the structure, which DFT may not use (10 atoms): 14 s on 4 vCPUs (Intel Xeon).", "r²SCAN single point, 2 runs (10 atoms): 24 s (240 k-points, light settings) and 34 s (72 k-points, spin-polarised) on 4 vCPUs (Intel Xeon).", "r²SCAN single point, 11 runs: from 10 s (10 atoms, 240 k-points, spin-polarised, light settings) to 82 s (20 atoms, 120 k-points, spin-polarised, light settings) on 16 vCPUs (Intel Xeon), summing to 5.0 min.", "r²SCAN relaxation (10 atoms, 288 k-points, spin-polarised, 6 steps): 42 s on 16 vCPUs (Intel Xeon).", "r²SCAN single point with band energies (10 atoms, 720 k-points, bands at 418 k-points, spin-polarised): 51 s on 16 vCPUs (Intel Xeon).", "Together these used 1.8 vCPU-hours."]}}